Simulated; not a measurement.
{"formula": "LaCoC", "space_group": "P2_1/c", "property": "Bader charges", "method": {"name": "r²SCAN, with Bader's analysis of the density", "program": "our DFT code", "known_error": "In our tests on over 100 crystals, our DFT code's and VASP's mean charges of an element differed by 0.01 e in the median, and by about 0.3 e at most, in perchlorates, where our DFT code's match a calculation with all the electrons."}, "notes": ["A Bader charge is not an oxidation state: in a salt it's usually smaller, and in an alloy it also counts how the atoms share the space.", "Our own script averages the atoms' charges, and gives any maximum of the density on a bond between two like atoms of a non-metal or metalloid to those atoms.", "Electrons between the atoms, as in an electride, count as an atom's unless the density has a maximum there.", "The remaining notes are on the crystal's structure and ground state.", "r²SCAN puts the magnetic metals Cr, Fe and Co too low in energy beside many of their compounds, so one that has been made can seem unstable, most of all where that element is among its competing phases."], "caution": "The crystal's structure or ground state is in some doubt; see the notes after the results.", "values": {"mean_charges_e": {"La": 1.32, "Co": -0.04, "C": -1.28}, "mean_basin_volumes_Å3": {"La": 21.4, "Co": 13.1, "C": 12.2}}, "structure": {"cell": {"a": 5.335, "b": 6.248, "c": 6.501, "beta": 120.38}, "sites": [["La", "4e", 0.1656, 0.042, 0.3387], ["Co", "4e", 0.4393, 0.6197, 0.6016], ["C", "4e", 0.4468, 0.6697, 0.3114]], "relaxed_in": "r²SCAN", "starting_structure": "a calculated one from the Alexandria database"}, "ground_state": {"method": "r²SCAN", "program": "our DFT code", "energy_above_hull_meV_per_atom": 25, "magnetic_order": "none"}, "notes_on_the_results": {"notes": ["The remaining notes are on the crystal's structure and ground state.", "The ground state's bands, in r²SCAN, touch or overlap only slightly, and that functional can close a real gap."]}, "run_times": {"this_property": ["Our DFT code, r²SCAN single point with Bader charges (12 atoms, 448 k-points): 20 s on 16 vCPUs (AMD EPYC)."]}}